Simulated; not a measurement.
{"series": "Mo in the voids of amorphous conductors", "what_changes": "the host", "about": "These values are gathered from the members' own records, and the series may have further members that aren't given here. A pair of members is compared in the methods that have both. The methods disagree on it if two put it in opposite orders, each by more than any stated margin, and it's otherwise too close to tell if one is within that margin. Signs are counted likewise. A percentage is null where the mean size is within the margin. Agreement between methods doesn't show that they're right.", "quantities": [{"quantity": "the mean solution energy of an extra atom that was put into a void, against its element, in eV", "methods_and_checks": [{"for": ["amorphous Al₆₀Ti₄₀", "amorphous Co₅₀Ta₅₀", "amorphous Co₅₀Ti₅₀", "amorphous Co₅₀Zr₅₀", "amorphous Co₅₅W₄₅", "amorphous Cu₅₀Ta₅₀", "amorphous Cu₅₀Zr₅₀", "amorphous Ir₄₅Ta₅₅", "amorphous Ni₅₀Ta₅₀", "amorphous Ni₅₀Zr₅₀", "amorphous Ni₅₅W₄₅", "amorphous Ni₆₀Nb₄₀", "amorphous Ru₅₀Ta₅₀", "amorphous Ru₅₀Ti₅₀", "amorphous Ru₅₀Zr₅₀", "amorphous Ru₇₀Ta₃₀", "amorphous Ti₆₀Ni₄₀"], "about": "Plane-wave PAW DFT, on paths that a learned potential proposed, in cells of 100 to 120 atoms that learned potentials quenched. The other methods are single points on them, and PBEsol's and RPBE's are scaled to their own volumes. This missed its check. In 16 scored cases in glasses of metals alone, the main method's mean barrier was on average 48% from the measured activation energy of diffusion (Hahn et al., 1987; Dörner and Mehrer, 1991; Sharma et al., 1994; Faupel et al., 2003; Rigoni et al., 2024), and too low in all, where our mark was 20%. So these single hops' barriers and rates shouldn't be taken for those of long-range diffusion. Changes between guests in one glass were off by a mean of 0.18 eV, or 65% of their measured size, and 8 of the 8 over 0.3 eV had the right sign. Ag's mean barrier in CuZr was 32% over a doubtful measurement that we had set aside beforehand. No solution energy was checked. Sites differ, so in nitrides and carbides a case's mean solution energy has a standard error of about 0.24 eV (34% of its typical size), and its mean barrier one of 0.23 eV (18%). In other hosts those are 0.16 eV (26%) and 0.18 eV (16%)."}, {"for": ["amorphous Co₂₀Fe₆₀B₂₀", "amorphous Co₆₉W₁₄P₁₇", "amorphous Ni₈₀P₂₀", "amorphous Pd₈₀Si₂₀", "amorphous Ru₈₀P₂₀"], "about": "Plane-wave PAW DFT, on paths that a learned potential proposed, in cells of 100 to 120 atoms that learned potentials quenched. The other methods are single points on them, and PBEsol's and RPBE's are scaled to their own volumes. This missed its check. In 16 scored cases in Pd–Cu–Si and Fe–Ni–B glasses, the main method's mean barrier was on average 58% from the measured activation energy of diffusion (as tabulated by Faupel et al., Rev. Mod. Phys., 2003), and too low in all, where our mark was 25%. So these single hops' barriers and rates shouldn't be taken for those of long-range diffusion. Changes between guests in one glass were off by a mean of 0.84 eV, or 95% of their measured size, and 29 of the 45 over 0.3 eV had the right sign. No solution energy was checked. Sites differ, so in nitrides and carbides a case's mean solution energy has a standard error of about 0.24 eV (34% of its typical size), and its mean barrier one of 0.23 eV (18%). In other hosts those are 0.16 eV (26%) and 0.18 eV (16%)."}, {"for": ["amorphous Hf₄₁Si₁₁N₄₈", "amorphous MoN", "amorphous Mo₂C", "amorphous Mo₃₆Si₁₈N₄₆", "amorphous NbN", "amorphous Ru₃₇Ta₃₇N₂₆", "amorphous Ru₄₆W₂₈N₂₆", "amorphous TaB₂", "amorphous TaC", "amorphous TaN", "amorphous Ta₂N", "amorphous Ta₃₆Si₁₄N₅₀", "amorphous Ta₄N", "amorphous Ta₄N₅", "amorphous Ta₅₀C₂₅N₂₅", "amorphous Ta₅₀N₃₂O₁₈", "amorphous Ta₅₀Si₂₀N₃₀", "amorphous Ta₇₅Si₂₅", "amorphous TiB₂", "amorphous TiN", "amorphous TiSi", "amorphous Ti₃₅Al₁₅N₅₀", "amorphous Ti₃₅Si₂₂N₄₃", "amorphous Ti₃₇Al₂₇C₃₆", "amorphous Ti₃₈B₂₅N₃₇", "amorphous Ti₄₂C₁₇N₄₁", "amorphous Ti₄₂Si₈N₅₀", "amorphous Ti₄₇N₃₃O₂₀", "amorphous VN", "amorphous WN", "amorphous WSi₂", "amorphous W₂C", "amorphous W₂N", "amorphous W₃₆Si₁₄N₅₀", "amorphous W₃₉Si₂₃N₃₈", "amorphous W₄N", "amorphous W₅₀Si₂₀N₃₀", "amorphous W₆₄B₂₀N₁₆", "amorphous ZrB₂", "amorphous Zr₄₁Si₁₁N₄₈"], "about": "Plane-wave PAW DFT, on paths that a learned potential proposed, in cells of 100 to 120 atoms that learned potentials quenched. The other methods are single points on them, and PBEsol's and RPBE's are scaled to their own volumes. This missed its check. It rests on three loose measurements of Cu's activation energy, with a mark of 25% on average. The last probably includes the energy of solution, and our mean top over the element is 58% under it. We found no value that we could use for amorphous Ta–N, Ta–Si–N, Ti–Si–N, W–N or a carbide. In 32 scored cases in metallic glasses the same barrier was on average 53% off, and too low in all. So these single hops' barriers and rates shouldn't be taken for those of long-range diffusion. No solution energy was checked. Sites differ, so in nitrides and carbides a case's mean solution energy has a standard error of about 0.24 eV (34% of its typical size), and its mean barrier one of 0.23 eV (18%). In other hosts those are 0.16 eV (26%) and 0.18 eV (16%)."}], "members": [{"member": "amorphous Al₆₀Ti₄₀"}, {"member": "amorphous Co₂₀Fe₆₀B₂₀"}, {"member": "amorphous Co₅₀Ta₅₀"}, {"member": "amorphous Co₅₀Ti₅₀"}, {"member": "amorphous Co₅₀Zr₅₀"}, {"member": "amorphous Co₅₅W₄₅"}, {"member": "amorphous Co₆₉W₁₄P₁₇"}, {"member": "amorphous Cu₅₀Ta₅₀", "note": "In 5 of 6 places it took a host atom's site.", "r²SCAN": 0.99, "PBEsol": 0.97}, {"member": "amorphous Cu₅₀Zr₅₀", "note": "In 2 of 6 places it took a host atom's site.", "r²SCAN": 0.79, "PBEsol": 0.75, "RPBE": 0.71}, {"member": "amorphous Hf₄₁Si₁₁N₄₈", "PBEsol": 0.94}, {"member": "amorphous Ir₄₅Ta₅₅", "note": "In 2 of 6 places it took a host atom's site.", "r²SCAN": 0.66, "PBEsol": 0.29, "RPBE": 0.51}, {"member": "amorphous MoN"}, {"member": "amorphous Mo₂C", "note": "In 2 of 6 places it took a host atom's site. Its record has doubts on 1 of 6 places.", "r²SCAN": 0.91, "PBEsol": 0.73, "RPBE": 0.83}, {"member": "amorphous Mo₃₆Si₁₈N₄₆"}, {"member": "amorphous NbN", "note": "In 1 of 6 places it took a host atom's site. Its record has doubts on 2 of 6 places.", "PBEsol": 0.46, "RPBE": 0.98}, {"member": "amorphous Ni₅₀Ta₅₀", "note": "In 6 of 6 places it took a host atom's site.", "r²SCAN": 0.86, "PBEsol": 0.82, "RPBE": 0.8}, {"member": "amorphous Ni₅₀Zr₅₀", "note": "In 3 of 6 places it took a host atom's site.", "PBEsol": 0.84, "RPBE": 0.86}, {"member": "amorphous Ni₅₅W₄₅", "note": "In 6 of 6 places it took a host atom's site. Its record has doubts on 1 of 6 places.", "PBEsol": 0.65}, {"member": "amorphous Ni₆₀Nb₄₀", "note": "In 6 of 6 places it took a host atom's site. Its record has doubts on 1 of 6 places.", "RPBE": 0.77}, {"member": "amorphous Ni₈₀P₂₀"}, {"member": "amorphous Pd₈₀Si₂₀", "note": "In 1 of 6 places it took a host atom's site. Its record has doubts on 1 of 6 places.", "PBEsol": 1.26, "RPBE": 1.32}, {"member": "amorphous Ru₃₇Ta₃₇N₂₆", "note": "In 1 of 6 places it took a host atom's site.", "r²SCAN": 1.29, "PBEsol": 0.92, "RPBE": 1.2}, {"member": "amorphous Ru₄₆W₂₈N₂₆", "note": "In 2 of 6 places it took a host atom's site. Its record has doubts on 1 of 6 places.", "r²SCAN": -0.04, "PBEsol": -0.18, "RPBE": 0.16}, {"member": "amorphous Ru₅₀Ta₅₀", "note": "In 2 of 6 places it took a host atom's site. Its record has doubts on 1 of 6 places.", "r²SCAN": 0.59, "PBEsol": 0.47, "RPBE": 0.51}, {"member": "amorphous Ru₅₀Ti₅₀", "note": "5 of 6 places gave a value. In 1 of 6 places it took a host atom's site. Its record has doubts on 1 of 6 places.", "PBEsol": 0.75, "RPBE": 0.82}, {"member": "amorphous Ru₅₀Zr₅₀", "note": "In 1 of 6 places it took a host atom's site. Its record has doubts on 1 of 6 places.", "r²SCAN": 0.87, "RPBE": 0.76}, {"member": "amorphous Ru₇₀Ta₃₀", "note": "In 4 of 6 places it took a host atom's site. Its record has doubts on 1 of 6 places.", "r²SCAN": 0.29, "PBEsol": 0.2, "RPBE": 0.24}, {"member": "amorphous Ru₈₀P₂₀", "note": "In 1 of 6 places it took a host atom's site.", "r²SCAN": 0.25, "PBEsol": 0.16, "RPBE": 0.2}, {"member": "amorphous TaB₂", "note": "In 2 of 6 places it took a host atom's site. Its record has doubts on 2 of 6 places.", "PBEsol": -0.15, "RPBE": 0.09}, {"member": "amorphous TaC", "note": "In 1 of 6 places it took a host atom's site. Its record has doubts on 4 of 6 places.", "PBEsol": -1.11}, {"member": "amorphous TaN", "note": "Its record has doubts on 2 of 6 places.", "r²SCAN": 0.95, "PBEsol": 0.51, "RPBE": 0.99}, {"member": "amorphous Ta₂N", "note": "In 1 of 6 places it took a host atom's site. Its record has doubts on 1 of 6 places.", "PBEsol": 0.37, "RPBE": 0.62}, {"member": "amorphous Ta₃₆Si₁₄N₅₀", "note": "Its record has doubts on 3 of 6 places.", "r²SCAN": 0.71, "RPBE": 0.77}, {"member": "amorphous Ta₄N", "note": "In 1 of 6 places it took a host atom's site. Its record has doubts on 3 of 6 places.", "r²SCAN": 0.05, "PBEsol": 0.02, "RPBE": 0.08}, {"member": "amorphous Ta₄N₅", "note": "Its record has doubts on 1 of 6 places.", "r²SCAN": 0.72, "PBEsol": 0.16, "RPBE": 0.85}, {"member": "amorphous Ta₅₀C₂₅N₂₅", "note": "Its record has doubts on 2 of 6 places.", "r²SCAN": 0.26, "PBEsol": -0.13, "RPBE": 0.28}, {"member": "amorphous Ta₅₀N₃₂O₁₈", "note": "In 1 of 6 places it took a host atom's site. Its record has doubts on 3 of 6 places.", "PBEsol": 0.71, "RPBE": 1.23}, {"member": "amorphous Ta₅₀Si₂₀N₃₀", "note": "In 1 of 6 places it took a host atom's site. Its record has doubts on 2 of 6 places.", "PBEsol": 0.21, "RPBE": 0.3}, {"member": "amorphous Ta₇₅Si₂₅", "note": "In 1 of 6 places it took a host atom's site.", "r²SCAN": 1.18, "PBEsol": 1.11, "RPBE": 1.06}, {"member": "amorphous TiB₂"}, {"member": "amorphous TiN", "note": "Its record has doubts on 2 of 4 places.", "PBEsol": 0.59, "RPBE": 1.13}, {"member": "amorphous TiSi", "note": "In 1 of 6 places it took a host atom's site. Its record has doubts on 3 of 6 places.", "r²SCAN": -0.07, "PBEsol": 0.02, "RPBE": -0.04}, {"member": "amorphous Ti₃₅Al₁₅N₅₀", "note": "Its record has doubts on 1 of 6 places.", "r²SCAN": 1.43, "PBEsol": 0.74, "RPBE": 1.45}, {"member": "amorphous Ti₃₅Si₂₂N₄₃"}, {"member": "amorphous Ti₃₇Al₂₇C₃₆", "note": "In 2 of 6 places it took a host atom's site. Its record has doubts on 1 of 6 places.", "PBEsol": 0.23}, {"member": "amorphous Ti₃₈B₂₅N₃₇", "note": "In 1 of 6 places it took a host atom's site. Its record has doubts on 1 of 6 places.", "r²SCAN": 0.38, "PBEsol": -0.14, "RPBE": 0.46}, {"member": "amorphous Ti₄₂C₁₇N₄₁", "PBEsol": 0.09, "RPBE": 0.84}, {"member": "amorphous Ti₄₂Si₈N₅₀", "r²SCAN": 0.71, "PBEsol": 0.23, "RPBE": 0.79}, {"member": "amorphous Ti₄₇N₃₃O₂₀", "note": "Its record has doubts on 2 of 6 places.", "r²SCAN": 1.41, "PBEsol": 1.01, "RPBE": 1.65}, {"member": "amorphous Ti₆₀Ni₄₀"}, {"member": "amorphous VN"}, {"member": "amorphous WN", "note": "Its record has doubts on 2 of 6 places.", "r²SCAN": 0.0, "PBEsol": -0.42, "RPBE": 0.22}, {"member": "amorphous WSi₂", "r²SCAN": -0.54, "RPBE": -0.53}, {"member": "amorphous W₂C", "note": "In 2 of 6 places it took a host atom's site. Its record has doubts on 3 of 6 places.", "PBEsol": 0.37, "RPBE": 0.52}, {"member": "amorphous W₂N"}, {"member": "amorphous W₃₆Si₁₄N₅₀", "note": "In 1 of 6 places it took a host atom's site. Its record has doubts on 5 of 6 places.", "r²SCAN": 0.29, "PBEsol": 0.13}, {"member": "amorphous W₃₉Si₂₃N₃₈", "note": "Its record has doubts on 3 of 6 places.", "r²SCAN": -0.14, "PBEsol": -0.45, "RPBE": -0.02}, {"member": "amorphous W₄N", "note": "In 1 of 6 places it took a host atom's site. Its record has doubts on 1 of 6 places.", "r²SCAN": 0.96, "PBEsol": 0.85, "RPBE": 0.9}, {"member": "amorphous W₅₀Si₂₀N₃₀", "note": "In 1 of 6 places it took a host atom's site. Its record has doubts on 2 of 6 places.", "r²SCAN": -0.05, "PBEsol": -0.25, "RPBE": 0.02}, {"member": "amorphous W₆₄B₂₀N₁₆", "r²SCAN": 0.24, "PBEsol": 0.13, "RPBE": 0.28}, {"member": "amorphous ZrB₂", "note": "In 3 of 6 places it took a host atom's site. Its record has doubts on 1 of 6 places.", "PBEsol": 0.15}, {"member": "amorphous Zr₄₁Si₁₁N₄₈", "note": "Its record has doubts on 2 of 6 places.", "PBEsol": 0.78, "RPBE": 1.27}]}, {"quantity": "the mean barrier of the lowest single hop that was found from where it came to rest, in eV", "methods_and_checks": [{"for": ["amorphous Al₆₀Ti₄₀", "amorphous Co₅₀Ta₅₀", "amorphous Co₅₀Ti₅₀", "amorphous Co₅₀Zr₅₀", "amorphous Co₅₅W₄₅", "amorphous Cu₅₀Ta₅₀", "amorphous Cu₅₀Zr₅₀", "amorphous Ir₄₅Ta₅₅", "amorphous Ni₅₀Ta₅₀", "amorphous Ni₅₀Zr₅₀", "amorphous Ni₅₅W₄₅", "amorphous Ni₆₀Nb₄₀", "amorphous Ru₅₀Ta₅₀", "amorphous Ru₅₀Ti₅₀", "amorphous Ru₅₀Zr₅₀", "amorphous Ru₇₀Ta₃₀", "amorphous Ti₆₀Ni₄₀"], "about": "Plane-wave PAW DFT, on paths that a learned potential proposed, in cells of 100 to 120 atoms that learned potentials quenched. The other methods are single points on them, and PBEsol's and RPBE's are scaled to their own volumes. This missed its check. In 16 scored cases in glasses of metals alone, the main method's mean barrier was on average 48% from the measured activation energy of diffusion (Hahn et al., 1987; Dörner and Mehrer, 1991; Sharma et al., 1994; Faupel et al., 2003; Rigoni et al., 2024), and too low in all, where our mark was 20%. So these single hops' barriers and rates shouldn't be taken for those of long-range diffusion. Changes between guests in one glass were off by a mean of 0.18 eV, or 65% of their measured size, and 8 of the 8 over 0.3 eV had the right sign. Ag's mean barrier in CuZr was 32% over a doubtful measurement that we had set aside beforehand. No solution energy was checked. Sites differ, so in nitrides and carbides a case's mean solution energy has a standard error of about 0.24 eV (34% of its typical size), and its mean barrier one of 0.23 eV (18%). In other hosts those are 0.16 eV (26%) and 0.18 eV (16%)."}, {"for": ["amorphous Co₂₀Fe₆₀B₂₀", "amorphous Co₆₉W₁₄P₁₇", "amorphous Ni₈₀P₂₀", "amorphous Pd₈₀Si₂₀", "amorphous Ru₈₀P₂₀"], "about": "Plane-wave PAW DFT, on paths that a learned potential proposed, in cells of 100 to 120 atoms that learned potentials quenched. The other methods are single points on them, and PBEsol's and RPBE's are scaled to their own volumes. This missed its check. In 16 scored cases in Pd–Cu–Si and Fe–Ni–B glasses, the main method's mean barrier was on average 58% from the measured activation energy of diffusion (as tabulated by Faupel et al., Rev. Mod. Phys., 2003), and too low in all, where our mark was 25%. So these single hops' barriers and rates shouldn't be taken for those of long-range diffusion. Changes between guests in one glass were off by a mean of 0.84 eV, or 95% of their measured size, and 29 of the 45 over 0.3 eV had the right sign. No solution energy was checked. Sites differ, so in nitrides and carbides a case's mean solution energy has a standard error of about 0.24 eV (34% of its typical size), and its mean barrier one of 0.23 eV (18%). In other hosts those are 0.16 eV (26%) and 0.18 eV (16%)."}, {"for": ["amorphous Hf₄₁Si₁₁N₄₈", "amorphous MoN", "amorphous Mo₂C", "amorphous Mo₃₆Si₁₈N₄₆", "amorphous NbN", "amorphous Ru₃₇Ta₃₇N₂₆", "amorphous Ru₄₆W₂₈N₂₆", "amorphous TaB₂", "amorphous TaC", "amorphous TaN", "amorphous Ta₂N", "amorphous Ta₃₆Si₁₄N₅₀", "amorphous Ta₄N", "amorphous Ta₄N₅", "amorphous Ta₅₀C₂₅N₂₅", "amorphous Ta₅₀N₃₂O₁₈", "amorphous Ta₅₀Si₂₀N₃₀", "amorphous Ta₇₅Si₂₅", "amorphous TiB₂", "amorphous TiN", "amorphous TiSi", "amorphous Ti₃₅Al₁₅N₅₀", "amorphous Ti₃₅Si₂₂N₄₃", "amorphous Ti₃₇Al₂₇C₃₆", "amorphous Ti₃₈B₂₅N₃₇", "amorphous Ti₄₂C₁₇N₄₁", "amorphous Ti₄₂Si₈N₅₀", "amorphous Ti₄₇N₃₃O₂₀", "amorphous VN", "amorphous WN", "amorphous WSi₂", "amorphous W₂C", "amorphous W₂N", "amorphous W₃₆Si₁₄N₅₀", "amorphous W₃₉Si₂₃N₃₈", "amorphous W₄N", "amorphous W₅₀Si₂₀N₃₀", "amorphous W₆₄B₂₀N₁₆", "amorphous ZrB₂", "amorphous Zr₄₁Si₁₁N₄₈"], "about": "Plane-wave PAW DFT, on paths that a learned potential proposed, in cells of 100 to 120 atoms that learned potentials quenched. The other methods are single points on them, and PBEsol's and RPBE's are scaled to their own volumes. This missed its check. It rests on three loose measurements of Cu's activation energy, with a mark of 25% on average. The last probably includes the energy of solution, and our mean top over the element is 58% under it. We found no value that we could use for amorphous Ta–N, Ta–Si–N, Ti–Si–N, W–N or a carbide. In 32 scored cases in metallic glasses the same barrier was on average 53% off, and too low in all. So these single hops' barriers and rates shouldn't be taken for those of long-range diffusion. No solution energy was checked. Sites differ, so in nitrides and carbides a case's mean solution energy has a standard error of about 0.24 eV (34% of its typical size), and its mean barrier one of 0.23 eV (18%). In other hosts those are 0.16 eV (26%) and 0.18 eV (16%)."}], "members": [{"member": "amorphous Al₆₀Ti₄₀"}, {"member": "amorphous Co₂₀Fe₆₀B₂₀"}, {"member": "amorphous Co₅₀Ta₅₀"}, {"member": "amorphous Co₅₀Ti₅₀"}, {"member": "amorphous Co₅₀Zr₅₀"}, {"member": "amorphous Co₅₅W₄₅"}, {"member": "amorphous Co₆₉W₁₄P₁₇"}, {"member": "amorphous Cu₅₀Ta₅₀", "note": "In 5 of 6 places it took a host atom's site.", "r²SCAN": 0.97, "PBEsol": 0.94}, {"member": "amorphous Cu₅₀Zr₅₀", "note": "In 2 of 6 places it took a host atom's site.", "r²SCAN": 0.87, "PBEsol": 0.9, "RPBE": 0.84}, {"member": "amorphous Hf₄₁Si₁₁N₄₈", "r²SCAN": 1.69, "RPBE": 1.52}, {"member": "amorphous Ir₄₅Ta₅₅", "note": "In 2 of 6 places it took a host atom's site.", "r²SCAN": 1.38, "PBEsol": 1.46}, {"member": "amorphous MoN", "note": "In 1 of 6 places it took a host atom's site. Its record has doubts on 2 of 6 places.", "r²SCAN": 1.18, "PBEsol": 1.22, "RPBE": 1.09}, {"member": "amorphous Mo₂C", "note": "In 2 of 6 places it took a host atom's site. Its record has doubts on 1 of 6 places.", "PBEsol": 2.37, "RPBE": 2.29}, {"member": "amorphous Mo₃₆Si₁₈N₄₆"}, {"member": "amorphous NbN", "note": "In 1 of 6 places it took a host atom's site. Its record has doubts on 2 of 6 places.", "r²SCAN": 1.74, "PBEsol": 1.84, "RPBE": 1.59}, {"member": "amorphous Ni₅₀Ta₅₀", "note": "In 6 of 6 places it took a host atom's site.", "PBEsol": 1.42, "RPBE": 1.31}, {"member": "amorphous Ni₅₀Zr₅₀", "note": "In 3 of 6 places it took a host atom's site.", "RPBE": 0.83}, {"member": "amorphous Ni₅₅W₄₅", "note": "In 6 of 6 places it took a host atom's site. Its record has doubts on 1 of 6 places.", "r²SCAN": 2.23, "PBEsol": 2.24, "RPBE": 2.02}, {"member": "amorphous Ni₆₀Nb₄₀", "note": "In 6 of 6 places it took a host atom's site. Its record has doubts on 1 of 6 places.", "r²SCAN": 1.6, "PBEsol": 1.59}, {"member": "amorphous Ni₈₀P₂₀"}, {"member": "amorphous Pd₈₀Si₂₀", "note": "In 1 of 6 places it took a host atom's site. Its record has doubts on 1 of 6 places.", "r²SCAN": 0.96, "PBEsol": 0.97, "RPBE": 0.92}, {"member": "amorphous Ru₃₇Ta₃₇N₂₆", "note": "In 1 of 6 places it took a host atom's site.", "r²SCAN": 1.2, "PBEsol": 1.32, "RPBE": 1.08}, {"member": "amorphous Ru₄₆W₂₈N₂₆", "note": "In 2 of 6 places it took a host atom's site. Its record has doubts on 1 of 6 places.", "PBEsol": 1.53}, {"member": "amorphous Ru₅₀Ta₅₀", "note": "In 2 of 6 places it took a host atom's site. Its record has doubts on 1 of 6 places.", "PBEsol": 1.51, "RPBE": 1.37}, {"member": "amorphous Ru₅₀Ti₅₀", "note": "5 of 6 places gave a value. In 1 of 6 places it took a host atom's site. Its record has doubts on 1 of 6 places.", "r²SCAN": 1.01, "PBEsol": 1.08, "RPBE": 0.97}, {"member": "amorphous Ru₅₀Zr₅₀", "note": "In 1 of 6 places it took a host atom's site. Its record has doubts on 1 of 6 places.", "r²SCAN": 1.04, "PBEsol": 1.09, "RPBE": 0.99}, {"member": "amorphous Ru₇₀Ta₃₀", "note": "In 4 of 6 places it took a host atom's site. Its record has doubts on 1 of 6 places.", "PBEsol": 2.03, "RPBE": 1.83}, {"member": "amorphous Ru₈₀P₂₀", "note": "In 1 of 6 places it took a host atom's site.", "PBEsol": 1.65, "RPBE": 1.4}, {"member": "amorphous TaB₂", "note": "In 2 of 6 places it took a host atom's site. Its record has doubts on 2 of 6 places.", "r²SCAN": 2.74, "PBEsol": 2.76, "RPBE": 2.6}, {"member": "amorphous TaC", "note": "In 1 of 6 places it took a host atom's site. Its record has doubts on 4 of 6 places.", "r²SCAN": 1.98, "PBEsol": 1.93, "RPBE": 1.86}, {"member": "amorphous TaN", "note": "Its record has doubts on 2 of 6 places.", "r²SCAN": 1.87, "PBEsol": 1.92, "RPBE": 1.72}, {"member": "amorphous Ta₂N", "note": "In 1 of 6 places it took a host atom's site. Its record has doubts on 1 of 6 places.", "PBEsol": 1.62, "RPBE": 1.31}, {"member": "amorphous Ta₃₆Si₁₄N₅₀", "note": "Its record has doubts on 3 of 6 places.", "r²SCAN": 1.54, "PBEsol": 1.47, "RPBE": 1.42}, {"member": "amorphous Ta₄N", "note": "In 1 of 6 places it took a host atom's site. Its record has doubts on 3 of 6 places.", "r²SCAN": 2.27, "PBEsol": 2.21, "RPBE": 2.13}, {"member": "amorphous Ta₄N₅", "note": "Its record has doubts on 1 of 6 places.", "r²SCAN": 2.06, "PBEsol": 2.04, "RPBE": 1.85}, {"member": "amorphous Ta₅₀C₂₅N₂₅", "note": "Its record has doubts on 2 of 6 places.", "r²SCAN": 2.21, "PBEsol": 2.1, "RPBE": 2.0}, {"member": "amorphous Ta₅₀N₃₂O₁₈", "note": "In 1 of 6 places it took a host atom's site. Its record has doubts on 3 of 6 places.", "r²SCAN": 1.62, "PBEsol": 1.55, "RPBE": 1.62}, {"member": "amorphous Ta₅₀Si₂₀N₃₀", "note": "In 1 of 6 places it took a host atom's site. Its record has doubts on 2 of 6 places.", "r²SCAN": 1.87, "PBEsol": 1.93, "RPBE": 1.76}, {"member": "amorphous Ta₇₅Si₂₅", "note": "In 1 of 6 places it took a host atom's site.", "PBEsol": 1.26, "RPBE": 1.26}, {"member": "amorphous TiB₂", "note": "In 3 of 6 places it took a host atom's site. Its record has doubts on 3 of 6 places.", "RPBE": 2.12}, {"member": "amorphous TiN", "note": "Its record has doubts on 2 of 4 places.", "r²SCAN": 2.09, "PBEsol": 2.1, "RPBE": 1.91}, {"member": "amorphous TiSi", "note": "In 1 of 6 places it took a host atom's site. Its record has doubts on 3 of 6 places.", "r²SCAN": 1.73, "PBEsol": 1.65, "RPBE": 1.58}, {"member": "amorphous Ti₃₅Al₁₅N₅₀", "note": "Its record has doubts on 1 of 6 places.", "r²SCAN": 2.02, "PBEsol": 2.12, "RPBE": 1.85}, {"member": "amorphous Ti₃₅Si₂₂N₄₃"}, {"member": "amorphous Ti₃₇Al₂₇C₃₆", "note": "In 2 of 6 places it took a host atom's site. Its record has doubts on 1 of 6 places.", "r²SCAN": 1.57, "PBEsol": 1.67, "RPBE": 1.5}, {"member": "amorphous Ti₃₈B₂₅N₃₇", "note": "In 1 of 6 places it took a host atom's site. Its record has doubts on 1 of 6 places.", "r²SCAN": 2.33, "PBEsol": 2.43, "RPBE": 2.15}, {"member": "amorphous Ti₄₂C₁₇N₄₁", "r²SCAN": 1.11, "PBEsol": 1.05, "RPBE": 1.01}, {"member": "amorphous Ti₄₂Si₈N₅₀", "r²SCAN": 1.64, "PBEsol": 1.5, "RPBE": 1.57}, {"member": "amorphous Ti₄₇N₃₃O₂₀", "note": "Its record has doubts on 2 of 6 places.", "r²SCAN": 1.58, "PBEsol": 1.52, "RPBE": 1.41}, {"member": "amorphous Ti₆₀Ni₄₀"}, {"member": "amorphous VN"}, {"member": "amorphous WN", "note": "Its record has doubts on 2 of 6 places.", "r²SCAN": 1.42, "PBEsol": 1.33}, {"member": "amorphous WSi₂", "PBEsol": 1.42, "RPBE": 1.32}, {"member": "amorphous W₂C", "note": "In 2 of 6 places it took a host atom's site. Its record has doubts on 3 of 6 places.", "r²SCAN": 2.38, "PBEsol": 2.5, "RPBE": 2.28}, {"member": "amorphous W₂N", "note": "In 2 of 6 places it took a host atom's site. Its record has doubts on 2 of 6 places.", "r²SCAN": 1.37, "PBEsol": 1.46, "RPBE": 1.27}, {"member": "amorphous W₃₆Si₁₄N₅₀", "note": "In 1 of 6 places it took a host atom's site. Its record has doubts on 5 of 6 places.", "r²SCAN": 1.53, "PBEsol": 1.55}, {"member": "amorphous W₃₉Si₂₃N₃₈", "note": "Its record has doubts on 3 of 6 places.", "r²SCAN": 2.16, "PBEsol": 2.13, "RPBE": 2.05}, {"member": "amorphous W₄N", "note": "In 1 of 6 places it took a host atom's site. Its record has doubts on 1 of 6 places.", "r²SCAN": 1.67, "PBEsol": 1.65, "RPBE": 1.54}, {"member": "amorphous W₅₀Si₂₀N₃₀", "note": "In 1 of 6 places it took a host atom's site. Its record has doubts on 2 of 6 places.", "r²SCAN": 1.96, "PBEsol": 1.9, "RPBE": 1.76}, {"member": "amorphous W₆₄B₂₀N₁₆", "PBEsol": 2.32, "RPBE": 2.23}, {"member": "amorphous ZrB₂", "note": "In 3 of 6 places it took a host atom's site. Its record has doubts on 1 of 6 places.", "r²SCAN": 2.59, "PBEsol": 2.76, "RPBE": 2.51}, {"member": "amorphous Zr₄₁Si₁₁N₄₈", "note": "Its record has doubts on 2 of 6 places.", "RPBE": 1.31}]}, {"quantity": "the mean energy at that hop's top, against the guest's element, in eV", "methods_and_checks": [{"for": ["amorphous Al₆₀Ti₄₀", "amorphous Co₅₀Ta₅₀", "amorphous Co₅₀Ti₅₀", "amorphous Co₅₀Zr₅₀", "amorphous Co₅₅W₄₅", "amorphous Cu₅₀Ta₅₀", "amorphous Cu₅₀Zr₅₀", "amorphous Ir₄₅Ta₅₅", "amorphous Ni₅₀Ta₅₀", "amorphous Ni₅₀Zr₅₀", "amorphous Ni₅₅W₄₅", "amorphous Ni₆₀Nb₄₀", "amorphous Ru₅₀Ta₅₀", "amorphous Ru₅₀Ti₅₀", "amorphous Ru₅₀Zr₅₀", "amorphous Ru₇₀Ta₃₀", "amorphous Ti₆₀Ni₄₀"], "about": "Plane-wave PAW DFT, on paths that a learned potential proposed, in cells of 100 to 120 atoms that learned potentials quenched. The other methods are single points on them, and PBEsol's and RPBE's are scaled to their own volumes. This missed its check. In 16 scored cases in glasses of metals alone, the main method's mean barrier was on average 48% from the measured activation energy of diffusion (Hahn et al., 1987; Dörner and Mehrer, 1991; Sharma et al., 1994; Faupel et al., 2003; Rigoni et al., 2024), and too low in all, where our mark was 20%. So these single hops' barriers and rates shouldn't be taken for those of long-range diffusion. Changes between guests in one glass were off by a mean of 0.18 eV, or 65% of their measured size, and 8 of the 8 over 0.3 eV had the right sign. Ag's mean barrier in CuZr was 32% over a doubtful measurement that we had set aside beforehand. No solution energy was checked. Sites differ, so in nitrides and carbides a case's mean solution energy has a standard error of about 0.24 eV (34% of its typical size), and its mean barrier one of 0.23 eV (18%). In other hosts those are 0.16 eV (26%) and 0.18 eV (16%)."}, {"for": ["amorphous Co₂₀Fe₆₀B₂₀", "amorphous Co₆₉W₁₄P₁₇", "amorphous Ni₈₀P₂₀", "amorphous Pd₈₀Si₂₀", "amorphous Ru₈₀P₂₀"], "about": "Plane-wave PAW DFT, on paths that a learned potential proposed, in cells of 100 to 120 atoms that learned potentials quenched. The other methods are single points on them, and PBEsol's and RPBE's are scaled to their own volumes. This missed its check. In 16 scored cases in Pd–Cu–Si and Fe–Ni–B glasses, the main method's mean barrier was on average 58% from the measured activation energy of diffusion (as tabulated by Faupel et al., Rev. Mod. Phys., 2003), and too low in all, where our mark was 25%. So these single hops' barriers and rates shouldn't be taken for those of long-range diffusion. Changes between guests in one glass were off by a mean of 0.84 eV, or 95% of their measured size, and 29 of the 45 over 0.3 eV had the right sign. No solution energy was checked. Sites differ, so in nitrides and carbides a case's mean solution energy has a standard error of about 0.24 eV (34% of its typical size), and its mean barrier one of 0.23 eV (18%). In other hosts those are 0.16 eV (26%) and 0.18 eV (16%)."}, {"for": ["amorphous Hf₄₁Si₁₁N₄₈", "amorphous MoN", "amorphous Mo₂C", "amorphous Mo₃₆Si₁₈N₄₆", "amorphous NbN", "amorphous Ru₃₇Ta₃₇N₂₆", "amorphous Ru₄₆W₂₈N₂₆", "amorphous TaB₂", "amorphous TaC", "amorphous TaN", "amorphous Ta₂N", "amorphous Ta₃₆Si₁₄N₅₀", "amorphous Ta₄N", "amorphous Ta₄N₅", "amorphous Ta₅₀C₂₅N₂₅", "amorphous Ta₅₀N₃₂O₁₈", "amorphous Ta₅₀Si₂₀N₃₀", "amorphous Ta₇₅Si₂₅", "amorphous TiB₂", "amorphous TiN", "amorphous TiSi", "amorphous Ti₃₅Al₁₅N₅₀", "amorphous Ti₃₅Si₂₂N₄₃", "amorphous Ti₃₇Al₂₇C₃₆", "amorphous Ti₃₈B₂₅N₃₇", "amorphous Ti₄₂C₁₇N₄₁", "amorphous Ti₄₂Si₈N₅₀", "amorphous Ti₄₇N₃₃O₂₀", "amorphous VN", "amorphous WN", "amorphous WSi₂", "amorphous W₂C", "amorphous W₂N", "amorphous W₃₆Si₁₄N₅₀", "amorphous W₃₉Si₂₃N₃₈", "amorphous W₄N", "amorphous W₅₀Si₂₀N₃₀", "amorphous W₆₄B₂₀N₁₆", "amorphous ZrB₂", "amorphous Zr₄₁Si₁₁N₄₈"], "about": "Plane-wave PAW DFT, on paths that a learned potential proposed, in cells of 100 to 120 atoms that learned potentials quenched. The other methods are single points on them, and PBEsol's and RPBE's are scaled to their own volumes. This missed its check. It rests on three loose measurements of Cu's activation energy, with a mark of 25% on average. The last probably includes the energy of solution, and our mean top over the element is 58% under it. We found no value that we could use for amorphous Ta–N, Ta–Si–N, Ti–Si–N, W–N or a carbide. In 32 scored cases in metallic glasses the same barrier was on average 53% off, and too low in all. So these single hops' barriers and rates shouldn't be taken for those of long-range diffusion. No solution energy was checked. Sites differ, so in nitrides and carbides a case's mean solution energy has a standard error of about 0.24 eV (34% of its typical size), and its mean barrier one of 0.23 eV (18%). In other hosts those are 0.16 eV (26%) and 0.18 eV (16%)."}], "members": [{"member": "amorphous Al₆₀Ti₄₀"}, {"member": "amorphous Co₂₀Fe₆₀B₂₀"}, {"member": "amorphous Co₅₀Ta₅₀"}, {"member": "amorphous Co₅₀Ti₅₀"}, {"member": "amorphous Co₅₀Zr₅₀"}, {"member": "amorphous Co₅₅W₄₅"}, {"member": "amorphous Co₆₉W₁₄P₁₇"}, {"member": "amorphous Cu₅₀Ta₅₀", "note": "In 5 of 6 places it took a host atom's site.", "r²SCAN": 1.95, "PBEsol": 1.91, "RPBE": 1.81}, {"member": "amorphous Cu₅₀Zr₅₀", "note": "In 2 of 6 places it took a host atom's site.", "r²SCAN": 1.67, "PBEsol": 1.66, "RPBE": 1.55}, {"member": "amorphous Hf₄₁Si₁₁N₄₈", "r²SCAN": 3.03, "RPBE": 2.97}, {"member": "amorphous Ir₄₅Ta₅₅", "note": "In 2 of 6 places it took a host atom's site.", "r²SCAN": 2.04, "PBEsol": 1.75, "RPBE": 1.82}, {"member": "amorphous MoN"}, {"member": "amorphous Mo₂C", "note": "In 2 of 6 places it took a host atom's site. Its record has doubts on 1 of 6 places.", "PBEsol": 3.1, "RPBE": 3.12}, {"member": "amorphous Mo₃₆Si₁₈N₄₆"}, {"member": "amorphous NbN", "note": "In 1 of 6 places it took a host atom's site. Its record has doubts on 2 of 6 places.", "PBEsol": 2.3, "RPBE": 2.57}, {"member": "amorphous Ni₅₀Ta₅₀", "note": "In 6 of 6 places it took a host atom's site.", "r²SCAN": 2.34, "PBEsol": 2.24, "RPBE": 2.11}, {"member": "amorphous Ni₅₀Zr₅₀", "note": "In 3 of 6 places it took a host atom's site.", "r²SCAN": 1.81, "PBEsol": 1.77, "RPBE": 1.69}, {"member": "amorphous Ni₅₅W₄₅", "note": "In 6 of 6 places it took a host atom's site. Its record has doubts on 1 of 6 places.", "r²SCAN": 2.92, "PBEsol": 2.9, "RPBE": 2.7}, {"member": "amorphous Ni₆₀Nb₄₀", "note": "In 6 of 6 places it took a host atom's site. Its record has doubts on 1 of 6 places.", "PBEsol": 2.4}, {"member": "amorphous Ni₈₀P₂₀"}, {"member": "amorphous Pd₈₀Si₂₀", "note": "In 1 of 6 places it took a host atom's site. Its record has doubts on 1 of 6 places.", "r²SCAN": 2.45, "PBEsol": 2.23, "RPBE": 2.23}, {"member": "amorphous Ru₃₇Ta₃₇N₂₆", "note": "In 1 of 6 places it took a host atom's site.", "r²SCAN": 2.49, "PBEsol": 2.23, "RPBE": 2.28}, {"member": "amorphous Ru₄₆W₂₈N₂₆", "note": "In 2 of 6 places it took a host atom's site. Its record has doubts on 1 of 6 places.", "PBEsol": 1.36, "RPBE": 1.54}, {"member": "amorphous Ru₅₀Ta₅₀", "note": "In 2 of 6 places it took a host atom's site. Its record has doubts on 1 of 6 places.", "r²SCAN": 2.06, "RPBE": 1.88}, {"member": "amorphous Ru₅₀Ti₅₀", "note": "5 of 6 places gave a value. In 1 of 6 places it took a host atom's site. Its record has doubts on 1 of 6 places.", "r²SCAN": 1.94, "PBEsol": 1.83, "RPBE": 1.79}, {"member": "amorphous Ru₅₀Zr₅₀", "note": "In 1 of 6 places it took a host atom's site. Its record has doubts on 1 of 6 places.", "r²SCAN": 1.91, "PBEsol": 1.79, "RPBE": 1.75}, {"member": "amorphous Ru₇₀Ta₃₀", "note": "In 4 of 6 places it took a host atom's site. Its record has doubts on 1 of 6 places.", "PBEsol": 2.23, "RPBE": 2.07}, {"member": "amorphous Ru₈₀P₂₀", "note": "In 1 of 6 places it took a host atom's site.", "r²SCAN": 1.75, "PBEsol": 1.82, "RPBE": 1.6}, {"member": "amorphous TaB₂", "note": "In 2 of 6 places it took a host atom's site. Its record has doubts on 2 of 6 places.", "r²SCAN": 2.93, "PBEsol": 2.61, "RPBE": 2.68}, {"member": "amorphous TaC", "note": "In 1 of 6 places it took a host atom's site. Its record has doubts on 4 of 6 places.", "PBEsol": 0.82, "RPBE": 1.22}, {"member": "amorphous TaN", "note": "Its record has doubts on 2 of 6 places.", "r²SCAN": 2.82, "PBEsol": 2.43, "RPBE": 2.71}, {"member": "amorphous Ta₂N", "note": "In 1 of 6 places it took a host atom's site. Its record has doubts on 1 of 6 places.", "r²SCAN": 2.08, "PBEsol": 1.99, "RPBE": 1.93}, {"member": "amorphous Ta₃₆Si₁₄N₅₀", "note": "Its record has doubts on 3 of 6 places.", "r²SCAN": 2.25, "PBEsol": 1.74, "RPBE": 2.19}, {"member": "amorphous Ta₄N", "note": "In 1 of 6 places it took a host atom's site. Its record has doubts on 3 of 6 places.", "r²SCAN": 2.32, "PBEsol": 2.23, "RPBE": 2.21}, {"member": "amorphous Ta₄N₅", "note": "Its record has doubts on 1 of 6 places.", "r²SCAN": 2.77, "PBEsol": 2.19, "RPBE": 2.7}, {"member": "amorphous Ta₅₀C₂₅N₂₅", "note": "Its record has doubts on 2 of 6 places.", "r²SCAN": 2.47, "PBEsol": 1.96, "RPBE": 2.27}, {"member": "amorphous Ta₅₀N₃₂O₁₈", "note": "In 1 of 6 places it took a host atom's site. Its record has doubts on 3 of 6 places.", "r²SCAN": 2.55, "RPBE": 2.85}, {"member": "amorphous Ta₅₀Si₂₀N₃₀", "note": "In 1 of 6 places it took a host atom's site. Its record has doubts on 2 of 6 places.", "r²SCAN": 2.15, "PBEsol": 2.13, "RPBE": 2.06}, {"member": "amorphous Ta₇₅Si₂₅", "note": "In 1 of 6 places it took a host atom's site.", "r²SCAN": 2.52, "PBEsol": 2.37, "RPBE": 2.33}, {"member": "amorphous TiB₂"}, {"member": "amorphous TiN", "note": "Its record has doubts on 2 of 4 places.", "r²SCAN": 3.2, "PBEsol": 2.69, "RPBE": 3.05}, {"member": "amorphous TiSi", "note": "In 1 of 6 places it took a host atom's site. Its record has doubts on 3 of 6 places.", "r²SCAN": 1.66, "RPBE": 1.55}, {"member": "amorphous Ti₃₅Al₁₅N₅₀", "note": "Its record has doubts on 1 of 6 places.", "r²SCAN": 3.44, "PBEsol": 2.86, "RPBE": 3.3}, {"member": "amorphous Ti₃₅Si₂₂N₄₃"}, {"member": "amorphous Ti₃₇Al₂₇C₃₆", "note": "In 2 of 6 places it took a host atom's site. Its record has doubts on 1 of 6 places.", "r²SCAN": 1.96, "PBEsol": 1.9, "RPBE": 1.88}, {"member": "amorphous Ti₃₈B₂₅N₃₇", "note": "In 1 of 6 places it took a host atom's site. Its record has doubts on 1 of 6 places.", "r²SCAN": 2.71, "PBEsol": 2.29, "RPBE": 2.61}, {"member": "amorphous Ti₄₂C₁₇N₄₁", "r²SCAN": 1.78, "PBEsol": 1.14, "RPBE": 1.85}, {"member": "amorphous Ti₄₂Si₈N₅₀", "r²SCAN": 2.34, "PBEsol": 1.73, "RPBE": 2.36}, {"member": "amorphous Ti₄₇N₃₃O₂₀", "note": "Its record has doubts on 2 of 6 places.", "r²SCAN": 2.99, "PBEsol": 2.53, "RPBE": 3.06}, {"member": "amorphous Ti₆₀Ni₄₀"}, {"member": "amorphous VN"}, {"member": "amorphous WN", "note": "Its record has doubts on 2 of 6 places.", "r²SCAN": 1.42, "PBEsol": 0.91, "RPBE": 1.57}, {"member": "amorphous WSi₂", "r²SCAN": 0.94, "PBEsol": 0.74, "RPBE": 0.79}, {"member": "amorphous W₂C", "note": "In 2 of 6 places it took a host atom's site. Its record has doubts on 3 of 6 places.", "r²SCAN": 2.94, "PBEsol": 2.87, "RPBE": 2.8}, {"member": "amorphous W₂N"}, {"member": "amorphous W₃₆Si₁₄N₅₀", "note": "In 1 of 6 places it took a host atom's site. Its record has doubts on 5 of 6 places.", "r²SCAN": 1.82, "RPBE": 2.14}, {"member": "amorphous W₃₉Si₂₃N₃₈", "note": "Its record has doubts on 3 of 6 places.", "r²SCAN": 2.01, "RPBE": 2.02}, {"member": "amorphous W₄N", "note": "In 1 of 6 places it took a host atom's site. Its record has doubts on 1 of 6 places.", "r²SCAN": 2.63, "PBEsol": 2.49, "RPBE": 2.44}, {"member": "amorphous W₅₀Si₂₀N₃₀", "note": "In 1 of 6 places it took a host atom's site. Its record has doubts on 2 of 6 places.", "r²SCAN": 1.9, "PBEsol": 1.64, "RPBE": 1.78}, {"member": "amorphous W₆₄B₂₀N₁₆", "PBEsol": 2.45, "RPBE": 2.51}, {"member": "amorphous ZrB₂", "note": "In 3 of 6 places it took a host atom's site. Its record has doubts on 1 of 6 places.", "r²SCAN": 2.93, "PBEsol": 2.91, "RPBE": 2.78}, {"member": "amorphous Zr₄₁Si₁₁N₄₈", "note": "Its record has doubts on 2 of 6 places.", "r²SCAN": 2.63, "PBEsol": 2.08, "RPBE": 2.58}]}]}